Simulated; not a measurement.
{"material": "amorphous Hf₆₄La₃₆ oxynitride with 13% N", "family": "amorphous high-κ oxides", "design": {"base": "Hf", "second": "La", "second_percent": 36, "third": null, "third_percent": 0, "fourth": null, "fourth_percent": 0, "nitrogen": 13}, "nominal_atomic_percent": {"Hf": 23.63, "La": 13.29, "N": 8.2, "O": 54.88}, "method": "One cell of this glass, which learned potentials quenched from the melt and DFT then relaxed. One cell's values scatter about the glass's. Springs kept the hot anions from pairing. So fast a quench leaves more disorder than a real glass has, and the composition may really crystallise or unmix. VASP then calculated the cells in r²SCAN+rVV10 at one k-point, without spin. A cell counts as relaxed if no force is over 0.15 eV/Å. A learned potential proposes how the ions follow a strain or a field, and directions in which it slides are pinned. That can leave one cell's modulus a fifth too high. The moduli are Voigt's averages, an upper bound. Neighbours are counted within 1.32 times the cation's usual distance to its three nearest anions, and their means are over the cations. The mean bond length averages each kind of bond's median. The formation energy is from the elements' crystals and molecules, whose runs had their own cutoff and k-meshes, with no correction. The electrons' responses are plain r²SCAN's. The spectrum is of independent electrons on a finer mesh, with the empty bands raised by HSE06's shift. Tauc's line is fitted where α is 30,000 to 200,000 per cm, and no gap is given where it ends well below the cells' lowest transitions. The index is at 633 nm, from ε∞ in a finite field, with that spectrum's dispersion.", "check_against_measurements": {"summary": "Against measurements on dense films and bulk glasses of oxides and oxynitrides, this method's mean error, and its root-mean-square error in a change, were: density 1% low and 5% (45 cases); Young's modulus 18% low and 21% (29 cases); index 1% high and 3% (34 cases); dielectric constant κ 3% low and 37% (76 cases); Tauc gap 13% low and 23% (31 cases, and 1 with no value). Over amorphous materials of all sorts, they were 1% high and 2% for 50 bond lengths, and 1% high and 13% for 53 coordination numbers. No formation energy or thermal conductivity was compared.", "properties": {"density": {"bar": "met", "least_change_taken_as_resolved": "12%"}, "Young's modulus": {"bar": "missed, with an error in a change of 21% (23% among films), against a bar of 11% and 64% for predicting no change", "least_change_taken_as_resolved": "26%"}, "refractive index": {"bar": "missed, with an error in a change of 4.1% among films, against a bar of 3.5% and 19% for predicting no change", "least_change_taken_as_resolved": "7%"}, "dielectric constant κ": {"bar": "missed, with an error in a change of 37% (45% among films), against a bar of 15% and 90% for predicting no change", "least_change_taken_as_resolved": "57%"}, "Tauc gap": {"bar": "missed, with an error in a change of 23%, against a bar of 9% and 39% for predicting no change", "least_change_taken_as_resolved": "26%"}, "mean bond length": {"bar": "missed, with an error in a change of 2.7% among films, against a bar of 2% and 22% for predicting no change", "least_change_taken_as_resolved": "4%"}, "mean coordination number": {"bar": "missed, with an error in a change of 13% (15% among films), against a bar of 10% and 69% for predicting no change", "least_change_taken_as_resolved": "17%"}}}, "known_limit": "In the comparison with measurements, five of nine films with much La or Zr had a calculated κ of 1.6 to 1.8 times the measured one, though two of LaLuO₃ had a third too little. So a rise in κ that comes from adding either may not be real.", "atoms_in_the_cell": {"Hf": 23, "La": 14, "N": 8, "O": 55}, "density_g_per_cm3": 8.183, "youngs_modulus_gpa": 112.093, "mean_coordination": 6.243, "mean_bond_length_angstrom": 2.264, "formation_energy_ev_per_atom": -3.49, "bulk_modulus_gpa": 98.77, "shear_modulus_gpa": 42.756, "failures": [], "structure_from_the_learned_potential": {"cubic_cell_side_angstrom": 11.283, "positions_angstrom": {"Hf": [[2.183, 10.764, 0.606], [5.361, 3.868, 6.32], [8.68, 2.768, 10.836], [4.562, 5.995, 0.649], [9.303, 4.006, 3.9], [4.305, 7.869, 6.134], [11.081, 7.605, 5.135], [2.386, 7.9, 2.068], [10.508, 0.306, 9.902], [5.089, 0.192, 10.431], [1.905, 9.957, 4.525], [3.171, 1.175, 2.913], [11.081, 4.404, 9.539], [10.729, 8.161, 1.417], [7.614, 9.394, 6.927], [2.141, 2.116, 9.377], [5.718, 3.311, 10.057], [7.135, 0.944, 4.28], [1.657, 2.172, 6.258], [10.428, 10.608, 6.269], [8.206, 10.75, 0.615], [8.774, 9.473, 3.752], [11.163, 4.72, 6.454]], "La": [[4.672, 0.452, 6.527], [2.102, 9.924, 8.302], [5.141, 8.33, 9.808], [7.436, 5.801, 8.255], [1.067, 4.33, 1.439], [5.728, 3.298, 2.334], [10.495, 0.982, 2.741], [5.307, 9.619, 2.577], [10.2, 8.063, 9.192], [8.083, 5.859, 0.827], [8.632, 2.209, 7.271], [2.714, 5.742, 8.439], [6.68, 6.389, 4.292], [2.965, 5.148, 4.31]], "N": [[7.889, 2.591, 3.456], [1.209, 0.541, 10.294], [9.219, 8.764, 5.802], [9.44, 1.062, 0.43], [9.931, 4.299, 11.201], [2.871, 10.007, 2.716], [1.109, 3.421, 7.929], [1.154, 8.999, 0.735]], "O": [[11.213, 1.119, 6.408], [2.33, 0.755, 4.749], [6.433, 2.059, 6.132], [7.991, 8.136, 8.539], [3.686, 2.748, 6.223], [3.022, 5.868, 2.014], [7.606, 3.491, 9.11], [9.596, 9.922, 1.871], [8.693, 11.057, 7.438], [0.726, 9.205, 6.278], [1.218, 3.8, 5.151], [9.973, 2.129, 9.234], [11.233, 10.417, 4.215], [9.777, 3.348, 5.749], [4.044, 0.591, 1.014], [6.185, 7.814, 6.65], [9.585, 7.455, 0.001], [0.966, 6.427, 6.463], [9.314, 10.007, 10.409], [7.126, 4.908, 6.245], [1.583, 7.901, 4.036], [5.117, 0.985, 3.679], [8.42, 5.521, 3.032], [4.468, 7.613, 4.151], [7.422, 10.987, 2.624], [5.189, 4.402, 4.377], [1.397, 0.953, 1.872], [10.231, 5.773, 4.987], [9.813, 5.044, 8.021], [6.275, 6.35, 10.555], [3.592, 6.598, 10.272], [0.556, 6.216, 9.46], [0.614, 6.596, 1.832], [6.284, 10.069, 0.115], [4.272, 8.055, 1.141], [5.964, 5.684, 2.062], [6.501, 10.444, 5.529], [3.466, 10.097, 10.37], [5.192, 4.362, 8.366], [3.479, 7.999, 8.025], [11.034, 10.22, 8.403], [8.989, 0.119, 4.726], [2.498, 0.853, 7.707], [6.666, 1.439, 10.568], [7.111, 3.704, 0.42], [4.18, 1.938, 9.634], [7.239, 8.379, 3.221], [5.418, 10.609, 8.574], [10.106, 7.969, 3.36], [4.025, 5.831, 6.33], [3.121, 3.129, 2.795], [1.521, 3.652, 10.55], [4.515, 4.02, 0.202], [10.779, 3.309, 2.809], [3.407, 9.741, 5.955]]}}, "structure_relaxed_by_dft": {"cubic_cell_side_angstrom": 11.264, "positions_angstrom": {"Hf": [[2.195, 10.755, 0.579], [5.358, 3.863, 6.316], [8.685, 2.767, 10.836], [4.528, 5.979, 0.65], [9.287, 4.016, 3.894], [4.277, 7.851, 6.132], [11.044, 7.595, 5.129], [2.361, 7.895, 2.055], [10.493, 0.311, 9.888], [5.12, 0.163, 10.421], [1.895, 9.927, 4.525], [3.167, 1.165, 2.902], [11.062, 4.373, 9.515], [10.69, 8.177, 1.423], [7.557, 9.408, 6.967], [2.172, 2.112, 9.349], [5.71, 3.301, 10.065], [7.119, 0.948, 4.284], [1.661, 2.156, 6.228], [10.396, 10.587, 6.271], [8.161, 10.793, 0.605], [8.738, 9.48, 3.755], [11.158, 4.707, 6.43]], "La": [[4.666, 0.452, 6.504], [2.084, 9.907, 8.285], [5.152, 8.298, 9.782], [7.438, 5.756, 8.255], [1.085, 4.31, 1.428], [5.709, 3.314, 2.349], [10.489, 0.99, 2.741], [5.306, 9.6, 2.543], [10.152, 8.059, 9.165], [8.048, 5.872, 0.837], [8.645, 2.232, 7.243], [2.704, 5.713, 8.418], [6.661, 6.4, 4.294], [2.946, 5.147, 4.317]], "N": [[7.868, 2.602, 3.453], [1.227, 0.537, 10.236], [9.18, 8.758, 5.823], [9.486, 1.075, 0.443], [9.91, 4.326, 11.187], [2.855, 9.993, 2.705], [1.122, 3.429, 7.897], [1.134, 9.019, 0.719]], "O": [[11.204, 1.106, 6.435], [2.316, 0.742, 4.728], [6.436, 2.05, 6.138], [7.913, 8.115, 8.552], [3.684, 2.749, 6.199], [2.996, 5.855, 2.017], [7.579, 3.414, 9.102], [9.554, 9.931, 1.87], [8.672, 11.062, 7.452], [0.716, 9.176, 6.272], [1.209, 3.775, 5.118], [9.993, 2.155, 9.238], [11.203, 10.393, 4.223], [9.809, 3.31, 5.703], [4.07, 0.558, 1.018], [6.157, 7.811, 6.631], [9.557, 7.463, 0.006], [1.026, 6.381, 6.383], [9.27, 10.01, 10.404], [7.141, 4.874, 6.234], [1.569, 7.885, 4.017], [5.11, 0.999, 3.681], [8.394, 5.528, 3.028], [4.44, 7.591, 4.148], [7.401, 10.988, 2.617], [5.187, 4.41, 4.379], [1.406, 0.996, 1.829], [10.162, 5.782, 5.013], [9.773, 4.971, 7.99], [6.247, 6.287, 10.521], [3.569, 6.576, 10.256], [0.526, 6.212, 9.372], [0.598, 6.598, 1.819], [6.263, 9.988, 0.126], [4.245, 8.035, 1.116], [5.934, 5.701, 2.062], [6.501, 10.413, 5.49], [3.484, 10.096, 10.316], [5.191, 4.342, 8.367], [3.46, 7.987, 8.017], [11.003, 10.175, 8.401], [8.974, 0.137, 4.733], [2.517, 0.865, 7.692], [6.712, 1.378, 10.687], [7.097, 3.712, 0.414], [4.222, 1.906, 9.611], [7.231, 8.361, 3.179], [5.504, 10.572, 8.539], [10.085, 7.982, 3.371], [4.047, 5.804, 6.333], [3.136, 3.127, 2.804], [1.54, 3.662, 10.508], [4.486, 3.995, 0.22], [10.76, 3.326, 2.796], [3.397, 9.728, 5.958]]}}, "run_times": ["melt and quench on the learned potential PET-MAD-S 1.6 (with VASP's single points, to correct its pressure), 6 runs (95 to 103 atoms): 8,740 to 11,144 s each on 4 vCPUs (AMD EPYC).", "r²SCAN+rVV10 relaxation in VASP, 6 runs (95 to 103 atoms): 764 to 3,774 s each on 16 vCPUs (AMD EPYC, Intel Xeon).", "r²SCAN response to a field in VASP, 4 runs (95 to 103 atoms): 1,584 to 3,438 s each on 16 vCPUs (AMD EPYC, Intel Xeon).", "r²SCAN+rVV10 force constants in VASP, 4 runs (95 to 103 atoms): 1,071 to 1,984 s each on 16 vCPUs (AMD EPYC).", "r²SCAN+rVV10 elastic constants in VASP, 6 runs (95 to 103 atoms): 1,232 to 4,653 s each on 16 vCPUs (AMD EPYC, Intel Xeon).", "HSE06 levels in VASP, 4 runs (95 to 103 atoms): 333 to 595 s each on 16 vCPUs (AMD EPYC, Intel Xeon).", "r²SCAN optical spectrum in VASP, 4 runs (95 to 103 atoms): 1,109 to 1,623 s each on 16 vCPUs (AMD EPYC)."]}